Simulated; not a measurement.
{"formula": "VNiAl2", "space_group": "P4/mmm", "property": "magnetic ground state among collinear orders", "method": {"name": "r²SCAN", "program": "dft", "known_error": "On metals of V to Ni other than oxides and halides in our tests, it told rightly whether a magnet has a net moment or is an antiferromagnet in 82 of 96, made strong magnets' net moments 14% too large on average, and gave moments to 13 of 22 that have no magnetic order. Its competing phases and elements may have used any of our builds. Put on one zero, their energies agreed within 0.13 meV per atom in nine of ten, but about one magnetic run in fifty ended in another state."}, "notes": ["The moments are spins alone, and a site's is that within a sphere whose radius is about 0.4 of its atom's shortest bond.", "Plain r²SCAN's moments in the antiferromagnetic metals that we tested were about right where the measured ones are large, but 1 to 2 μB too high where those are about 2 μB or less. Plain r²SCAN also gives moments, small or large, to many metals that have no magnetic order."], "caution": "Some of these results are doubtful; see the notes after them.", "values": {"magnetic_order": "antiferromagnetic", "kind_of_order_is_decided_in_this_method": true, "net_moment_μB_per_formula_unit": 0.0, "site_moments_μB": {"V": [1.7, -1.7]}, "list_of_orders": [{"order": "the ground state's order (spins opposed in none of the V–V pairs at 3.33 Å and all at 3.99 Å)", "energy_meV_per_magnetic_atom": -106}, {"order": "spins opposed in all of the V–V pairs at 3.33 Å and none at 3.99 Å", "energy_meV_per_magnetic_atom": -65}, {"order": "parallel spins (1.0 μB on V)", "energy_meV_per_magnetic_atom": 0}, {"order": "spins opposed in all of the V–V pairs at 3.33 Å and half at 3.99 Å", "energy_meV_per_magnetic_atom": 33}]}, "structure": {"cell": {"a": 3.99, "c": 3.331}, "sites": [["V", "1a", 0, 0, 0], ["Ni", "1c", 0.5, 0.5, 0], ["Al", "2e", 0, 0.5, 0.5]], "relaxed_in": "r²SCAN", "starting_structure": "a calculated one from the Alexandria database"}, "ground_state": {"method": "r²SCAN", "program": "dft", "energy_above_hull_meV_per_atom": 89}, "notes_on_the_results": {"notes": ["By their coarse meshes of k-points, the list's energies can be several meV off.", "Another structure of this formula, one built by analogy with a form of MnNiAl₂, in space group P4/mmm too but with its atoms arranged differently, lies 77 meV per atom below the crystal.", "Spins are parallel out to 3.33 Å, and opposed in all of the V–V pairs at 3.99 Å and in all at 5.20 Å. The spins form alternating (110) layers, 2.8 Å apart.", "This is the lowest state found from 13 collinear starts. The list's distances and energies, per V, are from rougher runs with fewer k-points, on one structure close to the final one. With the two compared states relaxed and with the full k-points, this state lies 48 meV per V below parallel spins."]}}